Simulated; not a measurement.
{"formula": "Rh4GeSb3", "space_group": "Pm", "property": "relaxed structure and formation energy", "method": {"name": "r²SCAN", "program": "dft", "known_error": "On compounds other than oxides and halides in our tests, it missed measured formation enthalpies by 0.06 eV per atom and volumes by 1.6% on average. Its competing phases and elements may have used any of our builds. Put on one zero, their energies agreed within 0.13 meV per atom in nine of ten, but about one magnetic run in fifty ended in another state."}, "notes": ["A learned potential took the relaxation's first steps, and DFT finished it. No distortion of lower symmetry was looked for, except any that an order of spins or orbitals brings, so the crystal may be unstable against one.", "The values with spin–orbit coupling rest on a further run, with no atom moved. All the others leave it out.", "The hull is built from a list of measured and predicted phases of these elements, in the same method. Most of those were relaxed by a learned potential and then loosely by DFT, which in a few left the potential's cell as it was.", "In our tests the cohesive energies of 22 transition metals missed by 0.4 eV per atom on average, and a compound carries its elements' errors in proportion.", "The states at the Fermi level are averaged over about 0.1 eV.", "A label such as Rh1 counts that element's sites, in the structure's order.", "The formation energy is relative to fcc Rh, diamond Ge and rhombohedral Sb.", "Our list of phases has no other structure of this formula, so none was compared."], "structure": {"cell": {"a": 5.843, "b": 3.815, "c": 6.376, "beta": 90.36}, "sites": [["Rh", "1a", 0, 0, 0], ["Rh", "1a", 0.4929, 0, 0.8772], ["Rh", "1b", 0.0078, 0.5, 0.3782], ["Rh", "1b", 0.4929, 0.5, 0.475], ["Ge", "1a", 0.2943, 0, 0.2756], ["Sb", "1a", 0.7978, 0, 0.5898], ["Sb", "1b", 0.1919, 0.5, 0.7746], ["Sb", "1b", 0.6848, 0.5, 0.0985]], "relaxed_in": "r²SCAN", "before_relaxation": {"source": "a calculated one from the Open Quantum Materials Database", "space_group": "Pm", "cell": {"a": 5.88, "b": 3.858, "c": 6.4, "beta": 90.36}, "sites": [["Rh", "1a", 0, 0, 0], ["Rh", "1a", 0.4935, 0, 0.8771], ["Rh", "1b", 0.0097, 0.5, 0.3778], ["Rh", "1b", 0.495, 0.5, 0.4767], ["Ge", "1a", 0.2961, 0, 0.2769], ["Sb", "1a", 0.7999, 0, 0.5891], ["Sb", "1b", 0.1927, 0.5, 0.7761], ["Sb", "1b", 0.6855, 0.5, 0.0978]]}}, "values": {"formation_energy_eV_per_atom": -0.536, "energy_above_hull_meV_per_atom": 11, "cohesive_energy_eV_per_atom": 4.7, "band_gap_eV": 0.0, "states_at_fermi_level_per_eV_per_atom": 0.38, "unenhanced_sommerfeld_coefficient_mJ_per_K2_per_mol_of_atoms": 0.9, "density_g_per_cm3": 9.93, "volume_Å3_per_atom": 17.76, "magnetic_order": "none", "formation_energy_with_spin_orbit_eV_per_atom": -0.528, "band_gap_with_spin_orbit_eV": 0.0, "states_at_fermi_level_with_spin_orbit_per_eV_per_atom": 0.38, "dimensions_of_bonding": 3, "is_polar": true, "nearest_neighbours_Å": {"Rh–Ge": 2.45, "Rh–Sb": 2.56}, "neighbours": {"Rh1": "1 Ge at 2.45 Å, 5 Sb (2 at 2.64, 2 at 2.73 and 1 at 2.86 Å) and 4 Rh (1 at 2.99, 1 at 3.06 and 2 at 3.07 Å)", "Rh2": "5 Sb (1 at 2.56, 2 at 2.62 and 2 at 2.67 Å), 1 Ge at 2.80 Å and 4 Rh (1 at 2.99, 1 at 3.06 and 2 at 3.20 Å)", "Rh3 and Rh4": "4 Sb at 2.59 to 2.74 Å, 2 Ge at 2.57 to 2.62 Å and 4 Rh at 2.90 to 3.20 Å", "Ge": "6 Rh at 2.45 to 2.80 Å", "Sb1": "6 Rh at 2.56 to 2.86 Å and 2 Sb at 3.21 Å", "Sb2": "6 Rh at 2.60 to 2.74 Å and 2 Sb at 3.21 Å", "Sb3": "6 Rh at 2.59 to 2.73 Å"}, "shortest_distances_of_other_pairs_Å": {"Ge–Sb": 3.19, "Ge–Ge": 3.81}, "lowest_mixture_of_other_formulas": [{"formula": "RhSb", "space_group": "Pnma", "share_of_atoms": 0.5, "formation_energy_eV_per_atom": -0.524, "structure_is_from": "the Materials Project"}, {"formula": "Rh2GeSb", "space_group": "P2_1/c", "share_of_atoms": 0.5, "formation_energy_eV_per_atom": -0.569, "structure_is_by_analogy": true}], "energy_above_that_mixture_meV_per_atom": 11}, "notes_on_the_results": {"notes": ["The relaxed crystal is itself among the listed phases, one from OQMD.", "No lower state came from starting with parallel spins."]}, "run_times": {"relaxation_and_ground_state": ["The learned potential PET-MAD, first guess at the structure, which DFT may not use (8 atoms): 9 s on 4 vCPUs (Intel Xeon).", "r²SCAN single point, 4 runs (8 atoms): from 13 s (60 k-points, spin-polarised) to 28 s (216 k-points, spin-polarised, light settings) on 4 vCPUs (AMD EPYC), summing to 75 s.", "r²SCAN single point (8 atoms, 616 k-points): 14 s on 16 vCPUs (AMD EPYC).", "r²SCAN relaxation, 2 runs (8 atoms): 17 s (280 k-points, 7 steps) and 23 s (616 k-points, 5 steps) on 16 vCPUs (AMD EPYC).", "r²SCAN single point with band energies (8 atoms, 320 k-points, bands at 428 k-points): 15 s on 16 vCPUs (AMD EPYC).", "r²SCAN single point with density of states (8 atoms, 144 k-points, 1,152-point k-mesh for the density of states): 16 s on 16 vCPUs (AMD EPYC).", "r²SCAN+SOC single point with density of states (8 atoms, 144 k-points, 1,152-point k-mesh for the density of states): 51 s on 16 vCPUs (AMD EPYC).", "Together these used 42 vCPU-minutes."]}}